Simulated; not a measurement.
{"formula": "Ba3Pd4Zn7", "space_group": "C2/m", "property": "optical response and colour of a metal", "method": {"name": "r²SCAN", "program": "dft", "known_error": "In our tests on 21 metals, its reflectance near 633 nm missed the measured one by 4 percentage points in the median, but by 19 to 28 in copper, TiN and AuAl₂, and in an earlier test by 38 in VN."}, "notes": ["The spectrum is that of independent particles, without local fields or spin–orbit coupling. The free electrons' damping isn't calculated, but taken as 0.1 eV. The transitions between bands are smeared by 0.1 eV, and their lifetimes, which would smooth peaks and dips, are left out.", "A reflectance is a flat surface's at normal incidence, and the colour is that of its mirror reflection in daylight. They and ε are means over polarisations. The film is free-standing and has that mean ε, and the sunlight is AM1.5G. The sphere is far smaller than the wavelength, and a value for a range is a mean over photon energy.", "The lowest plasmon is taken as the first energy at which ε₁ rises through zero with an ε₂ under 2, or under 5 if that zero is sharp. The strongest peak of energy loss can lie far higher. Over 8 eV ε₁ often grazes zero, so the plasmon can be many eV wide, and another zero could have counted. Its energy hasn't been tested against measurement."], "structure": {"cell": {"a": 16.588, "b": 4.442, "c": 10.756, "beta": 128.94}, "sites": [["Ba", "2a", 0, 0, 0], ["Ba", "4i", 0.2968, 0, 0.307], ["Pd", "4i", 0.1023, 0, 0.8072], ["Pd", "4i", 0.3121, 0, 0.6131], ["Zn", "2c", 0, 0, 0.5], ["Zn", "4i", 0.1083, 0, 0.3869], ["Zn", "4i", 0.3039, 0, 0.0133], ["Zn", "4i", 0.4966, 0, 0.2625]], "relaxed_in": "r²SCAN", "starting_structure": "a calculated one from the Alexandria database"}, "values": {"unscreened_plasma_energy_of_free_electrons_eV": 3.39, "least_unscreened_plasma_energy_over_polarisations_eV": 2.42, "polarisation_of_plasmon_and_onset": "in the direction in which the crystal conducts best", "lowest_plasmon_eV": 9.73, "interband_onset_eV": null, "reflectance_percent": {"450 nm": 48, "550 nm": 59, "633 nm": 61, "650 nm": 62}, "permittivity_at_633_nm": {"ε1": -7.7, "ε2": 13}, "interband_ε2": {"0.5 eV": 82, "0.75 eV": 51, "1 eV": 34, "1.25 eV": 26, "1.5 eV": 20, "2 eV": 13, "3 eV": 7.3, "5 eV": 3.9}, "plasmonic_quality_−ε1/ε2_at_633_nm": 0.59, "colour_CIELAB": {"L*": 81, "a*": -1, "b*": 10, "C*": 10}, "sunlight_absorbed_by_an_opaque_piece_percent": 37, "daylight_through_a_10_nm_film_percent": 37, "width_of_hyperbolic_range_eV": 0.0, "absorption_of_a_small_sphere_in_water_um2_per_um3": {"400 to 700 nm": 28, "700 to 1350 nm": 5.6}, "mean_interband_ε2_from_800_to_2500_nm": 38}, "ground_state": {"method": "r²SCAN", "program": "dft", "energy_above_hull_meV_per_atom": 46, "magnetic_order": "none"}, "notes_on_the_results": {"notes": ["The free electrons' plasma energy is 3.39 eV (4.1 along b, 3.5 nearly perpendicular to the bc plane and 2.4 at 8° from c). The plasmon is given for light polarised in the direction in which the crystal conducts best. That polarisation's ε₁ first rises through zero at 6.69 eV, but with an ε₂ of 2.5 that is too damped to count as a plasmon. With such a loss a zero counts only if its width is under a fifth of its energy, and this one's width is 5.10 eV. The lowest zero that is sharp, or has little loss, is the plasmon at 9.73 eV.", "For light polarised in the direction in which the crystal conducts best, the ε₂ of the transitions between bands is already over 1 at 0.3 eV, the lowest energy that is looked at, so no onset is given. A clear window, in which it stays under 1 just above the plasmon, is looked for only where the plasmon lies under 5 eV.", "At 633 nm, by axis, ε is −10 + 13i at 27° from a, −10 + 12i along b and −2.5 + 13i at 12° from c. Depending on the polarisation, the reflectance runs from 51 to 67%, a contrast of 15 points by the unrounded values.", "The absorption of a small sphere of it in water has no strong, clear peak between 0.5 and 5 eV, but rises to 103 μm² per μm³ by 5 eV. The sphere's plasmon needs ε₁ near −3.5 and a small ε₂.", "From 4.36 eV to 5.31 eV, ε₁ is negative for one polarisation and positive for another, and that is the widest of several such stretches. But to count as hyperbolic it has to be larger in size than ε₂ in both, and no such range is 0.05 eV wide. Within that stretch it comes nearest at 5.04 eV, where ε is −2.1 + 3.5i nearly perpendicular to the bc plane and 0.63 + 4.6i at 3° from c."]}, "run_times": {"this_property": ["r²SCAN single point with independent-particle optics (14 atoms, 192 k-points, 216 bands, k·p interpolation between the k-points): 2.0 min on 16 vCPUs (AMD EPYC)."]}}